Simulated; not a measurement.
{"formula": "Zr2Ni4InGa", "space_group": "P-3m1", "property": "relaxed structure and formation energy", "method": {"name": "r²SCAN", "program": "dft", "known_error": "On alloys and other crystals with few anions or none in our tests, it missed measured formation enthalpies by 0.05 eV per atom and volumes by 1.5% on average. Its competing phases and elements may have used any of our builds. Put on one zero, their energies agreed within 0.13 meV per atom in nine of ten, but about one magnetic run in fifty ended in another state."}, "notes": ["A learned potential took the relaxation's first steps, and DFT finished it. No distortion of lower symmetry was looked for, except any that an order of spins or orbitals brings, so the crystal may be unstable against one.", "The hull is built from a list of measured and predicted phases of these elements, in the same method. Most of those were relaxed by a learned potential and then loosely by DFT, which in a few left the potential's cell as it was.", "In our tests the cohesive energies of 22 transition metals missed by 0.4 eV per atom on average, and a compound carries its elements' errors in proportion.", "The states at the Fermi level are averaged over about 0.1 eV.", "A label such as Ni1 counts that element's sites, in the structure's order.", "Our list of phases has no other structure of this formula, so none was compared."], "values": {"formation_energy_eV_per_atom": -0.496, "energy_above_hull_meV_per_atom": 27, "cohesive_energy_eV_per_atom": 4.9, "band_gap_eV": 0.0, "states_at_fermi_level_per_eV_per_atom": 0.61, "unenhanced_sommerfeld_coefficient_mJ_per_K2_per_mol_of_atoms": 1.45, "density_g_per_cm3": 8.24, "volume_Å3_per_atom": 15.16, "magnetic_order": "none", "dimensions_of_bonding": 3, "is_polar": false, "nearest_neighbours_Å": {"Ni–Ga": 2.5, "Ni–In": 2.53, "Zr–Ni": 2.63}, "neighbours": {"Zr": "8 Ni at 2.63 to 2.82 Å, 3 Ga at 3.11 Å and 3 In at 3.17 Å", "Ni1": "3 Ga at 2.50 Å, 4 Ni (1 at 2.59 and 3 at 2.76 Å) and 4 Zr (1 at 2.63 and 3 at 2.73 Å)", "Ni2": "3 In at 2.53 Å, 4 Ni (1 at 2.59 and 3 at 2.85 Å) and 4 Zr (3 at 2.74 and 1 at 2.82 Å)", "In": "6 Ni at 2.53 Å and 6 Zr at 3.17 Å", "Ga": "6 Ni at 2.50 Å and 6 Zr at 3.11 Å"}, "lowest_mixture_of_other_formulas": [{"formula": "Ni2ZrGa", "space_group": "P6_3/mmc", "share_of_atoms": 0.5, "formation_energy_eV_per_atom": -0.606, "structure_is_from": "OQMD"}, {"formula": "ZrNiIn", "space_group": "Pmma", "share_of_atoms": 0.25, "formation_energy_eV_per_atom": -0.497, "structure_is_from": "Alexandria"}, {"formula": "ZrNi4In", "space_group": "F-43m", "share_of_atoms": 0.25, "formation_energy_eV_per_atom": -0.382, "structure_is_from": "the Materials Project"}], "energy_above_that_mixture_meV_per_atom": 27}, "structure": {"cell": {"a": 4.175, "c": 8.037}, "sites": [["Zr", "2d", "1/3", "2/3", 0.256], ["Ni", "2d", "1/3", "2/3", 0.5832], ["Ni", "2d", "1/3", "2/3", 0.9051], ["In", "1a", 0, 0, 0], ["Ga", "1b", 0, 0, 0.5]], "relaxed_in": "r²SCAN", "before_relaxation": {"source": "a calculated one from the Open Quantum Materials Database", "space_group": "P-3m1", "cell": {"a": 4.214, "c": 8.089}, "sites": [["Zr", "2d", "1/3", "2/3", 0.2557], ["Ni", "2d", "1/3", "2/3", 0.5849], ["Ni", "2d", "1/3", "2/3", 0.9057], ["In", "1a", 0, 0, 0], ["Ga", "1b", 0, 0, 0.5]]}}, "notes_on_the_results": {"notes": ["The formation energy is relative to ω-Zr (lower in r²SCAN than its usual form), ferromagnetic fcc Ni, tetragonal In and α-Ga.", "The Ni₂ZrGa in the mixture lies 66 meV per atom below a measured form, which is in space group Fm-3m (COD 1522464).", "No lower state came from starting with parallel or opposed spins."]}, "run_times": {"relaxation_and_ground_state": ["The learned potential PET-OMat, first guess at the structure, which DFT may not use (8 atoms): 8 s on 4 vCPUs (AMD EPYC).", "r²SCAN single point, 10 runs (8 atoms): from 8 s (375 k-points, light settings) to 26 s (375 k-points, spin-polarised, light settings) on 4 vCPUs (Intel Xeon), summing to 2.8 min.", "r²SCAN single point, 2 runs (16 atoms, 225 k-points, spin-polarised, light settings): 14 to 16 s each on 16 vCPUs (Intel Xeon).", "r²SCAN relaxation, 2 runs (8 atoms): 8 s (375 k-points, 5 steps) and 14 s (882 k-points, 4 steps) on 16 vCPUs (Intel Xeon).", "r²SCAN single point with band energies (8 atoms, 450 k-points, bands at 212 k-points): 9 s on 16 vCPUs (Intel Xeon).", "Together these used 28 vCPU-minutes."]}}